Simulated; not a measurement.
{"formula": "Rh2Ga", "space_group": "P6_3/mmc", "property": "orbital make-up of the electronic states", "method": {"name": "r²SCAN, with Löwdin's projections of the states", "program": "our DFT code", "known_error": "In our tests on 61 crystals, our DFT code and VASP agreed within 0.05 eV on a centre and 1 point on a share nine times in ten, but another choice of orbitals often changes a share by 10 to 60% of itself, and typically moves a centre by 0.1 eV, or by 0.3 for an early metal's d and 0.7 for a metal's p."}, "notes": ["Our DFT code projects the states on free atoms' orbitals, made orthogonal by Löwdin's method, and our own script averages over energy, so counts and shares are approximate.", "A shell's centre is the mean energy of the middle 80% of its filled states, over all its element's atoms, and its marks are the means around their 10% and 90% points. Its count includes its share of the bonds, so a formally empty shell has one too.", "Energies are from the Fermi level, and states are counted down to −12 eV, or −17 for Ga 4s and Ga 4p. A shell may have gaps between its marks, so its centre is a mean and needn't be a level. Weight in a distant band can pull a mark far out, and the centre too.", "Densities of states are of both spins, and are converged to about 5%, except beside narrow peaks and in dips. Those at the Fermi level are averaged over about 0.1 eV, so beside a steep edge they take in its tail.", "The rest of the states lies in shells that aren't named, such as most elements' outer s, or in no orbital, as between the atoms. Most metals' empty p shells aren't projected on, so their neighbours' counts and shares take in part of that weight."], "caution": "The crystal's structure or ground state is in some doubt; see the notes after the results.", "structure": {"cell": {"a": 4.294, "c": 5.202}, "sites": [["Rh", "2a", 0, 0, 0], ["Rh", "2c", "1/3", "2/3", 0.25], ["Ga", "2d", "1/3", "2/3", 0.75]], "relaxed_in": "r²SCAN", "starting_structure": "a calculated one from the Alexandria database"}, "values": {"filled_shells": {"Rh 4d": {"electrons_per_atom": 8.3, "centre_eV": -2.5, "lower_mark_eV": -4.8, "upper_mark_eV": -0.5}, "Ga 4s": {"electrons_per_atom": 1.1, "centre_eV": -7.37, "lower_mark_eV": -8.8, "upper_mark_eV": -2.8}, "Ga 4p": {"electrons_per_atom": 2.0, "centre_eV": -3.97, "lower_mark_eV": -6.4, "upper_mark_eV": -1.5}}, "states_at_the_fermi_level_per_eV_per_atom": 0.59, "mean_states_per_eV_per_atom_in_ranges_from_the_fermi_level": {"−1.5 to 0 eV": 1.26, "−0.3 to 0 eV": 0.77, "0 to 0.3 eV": 0.57, "0 to 1.5 eV": 0.5}, "shares_at_the_fermi_level_percent": {"Rh 4d": 88, "Ga 4p": 6, "Ga 4s": 2, "the rest": 4}, "states_at_the_fermi_level_per_eV_per_atom_of_its_element": {"Rh 4d": 0.78, "Ga 4s": 0.041, "Ga 4p": 0.11}}, "ground_state": {"method": "r²SCAN", "program": "our DFT code", "energy_above_hull_meV_per_atom": 67, "magnetic_order": "none"}, "notes_on_the_results": {"notes": ["Within 1.5 eV of the Fermi level the density of states, per eV and atom and averaged over about 0.1 eV, is highest (2.04) at −0.60 eV. It stays above half of that from −2.12 to −0.28 eV, which reaches beyond those 1.5 eV. Within 1.5 eV of the Fermi level it is lowest (0.24) at +1.40 eV.", "The remaining notes are on the crystal's structure and ground state.", "The crystal lies 67 meV per atom above another structure of this formula, one from Alexandria in space group Pnma."]}, "run_times": {"this_property": ["Our DFT code, r²SCAN single point with density of states (6 atoms, 700 k-points, 4,212-point k-mesh for the density of states): 37 s on 4 vCPUs (Intel Xeon)."]}}